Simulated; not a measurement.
{"formula": "C9H6N2OS2", "space_group": "P-1", "property": "relaxed structure and formation energy", "method": {"name": "r²SCAN+rVV10", "program": "dft", "known_error": "On molecular and organic crystals with hydrogen in our tests, none with a Hubbard U, it put 14 formation energies 0.1 eV per atom below their measured enthalpies, and made volumes 5% too small, on average. Its competing phases and elements may have used any of our builds. Put on one zero, their energies agreed within 0.13 meV per atom in nine of ten, but about one magnetic run in fifty ended in another state."}, "notes": ["The hull is built from a list of measured and predicted phases of these elements, in the same method. Most of those were relaxed by a learned potential and then loosely by DFT, which in a few left the potential's cell as it was.", "The formation energy leaves out zero-point energy, which matters with so much hydrogen, and in our tests those of compounds rich in N–H bonds lay 0.06 to 0.19 eV per atom below their measured enthalpies.", "The cohesive energy is relative to free atoms, and not to free molecules.", "An organic compound can lie far above the hull and still keep, since its bonds change only over high barriers.", "The groups are judged by their atoms' distances, and leave out bonds to metals.", "A label such as C1 counts that element's sites, in the structure's order.", "The formation energy is relative to graphite, H₂ molecules, O₂ molecules, N₂ molecules and orthorhombic S₈.", "Our list of phases has no other structure of this formula, so none was compared."], "caution": "Some of these results are doubtful; see the notes after them.", "values": {"formation_energy_eV_per_atom": -0.055, "energy_above_hull_meV_per_atom": 231, "cohesive_energy_eV_per_atom": 5.15, "band_gap_eV": 1.92, "gap_is_direct": false, "least_direct_gap_eV": 2.01, "density_g_per_cm3": 1.66, "volume_Å3_per_atom": 11.11, "magnetic_order": "none", "covalent_groups_of_non_metals_per_formula_unit": {"C9H6N2OS2": 1}, "dimensions_of_bonding": 0, "is_polar": false, "nearest_neighbours_Å": {"H–N": 1.03, "C–H": 1.08, "C–O": 1.22, "C–N": 1.33, "C–C": 1.35, "C–S": 1.65}, "neighbours": {"C1": "1 N at 1.35 Å and 2 C at 1.40 and 1.44 Å", "C2, C4, C5 and C7": "1 H at 1.08 to 1.09 Å and 2 C at 1.35 to 1.44 Å (C–C–C 119 to 125°)", "C3": "2 C at 1.35 and 1.47 Å (122° apart) and 1 S at 1.75 Å", "C6": "1 O at 1.22 Å, 1 N at 1.39 Å and 1 C at 1.47 Å", "C8": "1 N at 1.35 Å and 2 S at 1.65 and 1.75 Å", "C9": "1 H at 1.09 Å, 1 N at 1.33 Å and 1 C at 1.40 Å (N–C–C 123°)", "H1": "1 N at 1.03 Å, facing 1 S at 2.31 Å (N–H···S 166°)", "H2, H3, H4, H5 and H6": "1 C at 1.08 to 1.09 Å", "O": "1 C at 1.22 Å", "N1": "1 H at 1.03 Å and 2 C at 1.35 and 1.39 Å (C–N–C 117°)", "N2": "2 C at 1.33 and 1.35 Å (118° apart)", "S1": "2 C at 1.75 Å (92° apart)", "S2": "1 C at 1.65 Å"}, "lowest_mixture_of_other_formulas": [{"formula": "C", "share_of_atoms": 0.429}, {"formula": "(NH4)2S5", "space_group": "P2_1/c", "share_of_atoms": 0.295, "formation_energy_eV_per_atom": -0.3, "structure_is_from": "the Materials Project"}, {"formula": "NH4CH2O2N", "space_group": "Ibam", "share_of_atoms": 0.236, "formation_energy_eV_per_atom": -0.731, "structure_is_from": "the Materials Project"}, {"formula": "(NH4)2SO4", "space_group": "Pna2_1", "share_of_atoms": 0.027, "formation_energy_eV_per_atom": -0.92, "structure_is_from": "the Materials Project"}, {"formula": "N2", "space_group": "P4_2/mnm", "share_of_atoms": 0.014, "formation_energy_eV_per_atom": -0.047, "structure_is_from": "the Materials Project"}], "energy_above_that_mixture_meV_per_atom": 231}, "measured": ["Measured at an unlisted temperature: a = 3.882 Å, b = 11.038 Å, c = 11.425 Å, α = 76.45°, β = 87.34° and γ = 82.70° (Chowdhry et al., Journal of the Chemical Society, Perkin Transactions 1, 2000; COD 7213384). The relaxed volume is 5.9% smaller. In the measured cell, the relaxed fractional coordinates put every atom but H within 0.07 Å of its measured place, and every H within 0.24 Å. A measured place of H is often rough, above all where it was found with X-rays, which hardly see H and put it too near the atom that it is bonded to.", "Measured: volume 11.80 Å³/atom (293 K, diffraction)."], "structure": {"cell": {"a": 3.769, "b": 10.9, "c": 11.142, "alpha": 77.62, "beta": 88.92, "gamma": 83.59}, "sites": [["C", "2i", 0.0069, 0.3952, 0.2771], ["C", "2i", 0.0204, 0.1816, 0.3908], ["C", "2i", 0.0193, 0.6126, 0.1547], ["C", "2i", 0.1058, 0.266, 0.2853], ["C", "2i", 0.1004, 0.4865, 0.1707], ["C", "2i", 0.1422, 0.7006, 0.0467], ["C", "2i", 0.1592, 0.7718, 0.5156], ["C", "2i", 0.1721, 0.1588, 0.8468], ["C", "2i", 0.2493, 0.6416, 0.5319], ["H", "2i", 0.0839, 0.8963, 0.9834], ["H", "2i", 0.0951, 0.081, 0.3994], ["H", "2i", 0.2303, 0.8339, 0.4309], ["H", "2i", 0.2506, 0.2349, 0.2103], ["H", "2i", 0.2566, 0.4526, 0.0992], ["H", "2i", 0.3902, 0.6021, 0.4606], ["O", "2i", 0.3327, 0.6749, 0.964], ["N", "2i", 0.014, 0.8236, 0.0521], ["N", "2i", 0.1707, 0.5596, 0.6326], ["S", "2i", 0.219, 0.3037, 0.747], ["S", "2i", 0.3327, 0.0215, 0.8165]], "relaxed_in": "r²SCAN+rVV10", "before_relaxation": {"source": "a measured one from the Crystallography Open Database", "space_group": "P-1", "cell": {"a": 3.882, "b": 11.038, "c": 11.425, "alpha": 76.45, "beta": 87.34, "gamma": 82.7}, "sites": [["C", "2i", 0.0117, 0.3927, 0.279], ["C", "2i", 0.0173, 0.1817, 0.3908], ["C", "2i", 0.0273, 0.61, 0.1576], ["C", "2i", 0.1057, 0.2659, 0.2877], ["C", "2i", 0.1068, 0.4861, 0.1738], ["C", "2i", 0.1472, 0.6988, 0.0496], ["C", "2i", 0.1612, 0.773, 0.5185], ["C", "2i", 0.1663, 0.1619, 0.846], ["C", "2i", 0.2469, 0.6462, 0.5343], ["H", "2i", 0.0623, 0.8826, 0.9967], ["H", "2i", 0.0772, 0.0959, 0.3989], ["H", "2i", 0.2225, 0.8276, 0.4476], ["H", "2i", 0.2266, 0.2379, 0.225], ["H", "2i", 0.2336, 0.4569, 0.1128], ["H", "2i", 0.3688, 0.6166, 0.4726], ["O", "2i", 0.3321, 0.6733, 0.968], ["N", "2i", 0.0224, 0.8202, 0.0545], ["N", "2i", 0.1657, 0.5625, 0.6332], ["S", "2i", 0.2122, 0.3063, 0.7469], ["S", "2i", 0.3272, 0.0267, 0.8182]]}}, "notes_on_the_results": {"notes": ["DFT reaches this structure both by itself and after a learned potential has taken the relaxation's first steps. No distortion of lower symmetry was looked for, except any that an order of spins or orbitals brings, so the crystal may be unstable against one.", "Its volume ends 6% smaller than in the measured structure from which it began. The calculation leaves out thermal and zero-point expansion.", "The strongest bonds, judged by their lengths, form separate C₉H₆ON₂S₂ groups, and the shortest contact between those is H–O at 2.17 Å. Between atoms other than H it is C–O at 3.14 Å.", "No moments survive from a start with parallel spins.", "The band gap is indirect, from a point near k = (0.01, 0.31, −0.33) to the zone-boundary point k = (0.5, 0.5, 0.5). The least direct gap lies at the zone-boundary point k = (0.5, 0.5, 0.5). Here k is in the reciprocal axes of the conventional cell.", "In our tests on crystals of molecules, so narrow a gap in r²SCAN+rVV10 was typically 25 to 40% narrower than HSE06's, which may itself be too narrow."]}, "run_times": {"relaxation_and_ground_state": ["The learned potential PET-MAD, first guess at the structure, which DFT may not use (40 atoms): 22 s on 4 vCPUs (AMD EPYC).", "r²SCAN+rVV10 single point, 2 runs (40 atoms, 20 k-points, spin-polarised): 12 to 13 s each on 16 vCPUs (AMD EPYC).", "r²SCAN+rVV10 relaxation, 5 runs (40 atoms): from 10 s (24 k-points, 2 steps) to 24 s (20 k-points, 14 steps) on 16 vCPUs (AMD EPYC), summing to 79 s.", "r²SCAN+rVV10 single point with band energies, 3 runs (40 atoms, 24 k-points): from 10 s (bands at 38 k-points) to 12 s (bands at 109 k-points) on 16 vCPUs (AMD EPYC), summing to 32 s.", "Together these used 38 vCPU-minutes."]}}